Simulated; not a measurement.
{"formula": "Ti3Ni4Al2", "space_group": "P-3m1", "property": "optical response and colour of a metal", "method": {"name": "r²SCAN", "program": "dft", "known_error": "In our tests on 21 metals, its reflectance near 633 nm missed the measured one by 4 percentage points in the median, but by 19 to 28 in copper, TiN and AuAl₂, and in an earlier test by 38 in VN."}, "notes": ["The spectrum is that of independent particles, without local fields or spin–orbit coupling. The free electrons' damping isn't calculated, but taken as 0.1 eV. The transitions between bands are smeared by 0.1 eV, and their lifetimes, which would smooth peaks and dips, are left out.", "A reflectance is a flat surface's at normal incidence, and the colour is that of its mirror reflection in daylight. They and ε are means over polarisations. The film is free-standing and has that mean ε, and the sunlight is AM1.5G. The sphere is far smaller than the wavelength, and a value for a range is a mean over photon energy. The dip is the lowest clear local minimum from 390 to 750 nm, and its place is only rough.", "The lowest plasmon is taken as the first energy at which ε₁ rises through zero with an ε₂ under 2, or under 5 if that zero is sharp. The strongest peak of energy loss can lie far higher. Over 8 eV ε₁ often grazes zero, so the plasmon can be many eV wide, and another zero could have counted. Its energy hasn't been tested against measurement."], "structure": {"cell": {"a": 4.132, "c": 7.881}, "sites": [["Ti", "1a", 0, 0, 0], ["Ti", "2d", "1/3", "2/3", 0.4202], ["Ni", "2c", 0, 0, 0.335], ["Ni", "2d", "1/3", "2/3", 0.093], ["Al", "2d", "1/3", "2/3", 0.7827]], "relaxed_in": "r²SCAN", "starting_structure": "a calculated one from the Alexandria database"}, "values": {"unscreened_plasma_energy_of_free_electrons_eV": 2.3, "polarisation_of_plasmon_and_onset": "none, as they are those of the mean ε", "lowest_plasmon_eV": 16.29, "interband_onset_eV": null, "reflectance_percent": {"450 nm": 52, "550 nm": 49, "633 nm": 46, "650 nm": 46}, "permittivity_at_633_nm": {"ε1": 7.8, "ε2": 17}, "dip_in_reflectance": {"wavelength_nm": 660, "reflectance_percent": 46}, "interband_ε2": {"0.5 eV": 83, "0.75 eV": 49, "1 eV": 33, "1.25 eV": 31, "1.5 eV": 25, "2 eV": 18, "3 eV": 20, "5 eV": 8.2}, "colour_CIELAB": {"L*": 76, "a*": -1, "b*": -3, "C*": 3}, "sunlight_absorbed_by_an_opaque_piece_percent": 44, "daylight_through_a_10_nm_film_percent": 22, "width_of_hyperbolic_range_eV": 0.0, "absorption_of_a_small_sphere_in_water_um2_per_um3": {"400 to 700 nm": 11, "700 to 1350 nm": 5.4}, "mean_interband_ε2_from_800_to_2500_nm": 41}, "ground_state": {"method": "r²SCAN", "program": "dft", "energy_above_hull_meV_per_atom": 26, "magnetic_order": "none"}, "notes_on_the_results": {"notes": ["The free electrons' plasma energy is 2.30 eV (2.3 across c and 2.4 along c). The mean ε₁ first rises through zero at 0.25 eV, but with an ε₂ of 139 that is too damped to count as a plasmon. The lowest zero that is sharp, or has little loss, is the plasmon at 16.29 eV.", "Up to 8 eV, the mean ε₂ of the transitions between bands has a local peak of 23 at 2.5 eV. It is already over 1 at 0.3 eV, the lowest energy that is looked at, so no onset is given. A clear window, in which it stays under 1 just above the plasmon, is looked for only where the plasmon lies under 5 eV.", "Between 0.5 and 5 eV, a small sphere of it in water absorbs with its most prominent peak at 1.80 eV, where its cross-section for each volume is 9.9 μm² per μm³ and ε is 1.6 + 16i for the polarisation that absorbs most. By 5 eV that cross-section has risen further, to 65. The sphere's plasmon needs ε₁ near −3.5 and a small ε₂.", "From 0.69 eV to 1.67 eV, ε₁ is negative for one polarisation and positive for another, and that is the widest of several such stretches. But to count as hyperbolic it has to be larger in size than ε₂ in both, and no such range is 0.05 eV wide. Within that stretch it comes nearest at 1.10 eV, where ε is 9.4 + 28i across c and −10 + 30i along c."]}, "run_times": {"this_property": ["r²SCAN single point with independent-particle optics (9 atoms, 576 k-points, 73 empty bands): 35 min on 4 vCPUs (AMD EPYC)."]}}